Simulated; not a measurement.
{"formula": "Ba8Sn2Ge", "space_group": "C2/m", "property": "Bader charges", "method": {"name": "r²SCAN, with Bader's analysis of the density", "program": "our DFT code", "known_error": "In our tests on over 100 crystals, our DFT code's and VASP's mean charges of an element differed by 0.01 e in the median, and by about 0.3 e at most, in perchlorates, where our DFT code's match a calculation with all the electrons."}, "notes": ["Sites are numbered by element in the order of the structure's list, and are given only where an element's atoms differ by 0.05 e or more.", "A Bader charge is not an oxidation state: in a salt it's usually smaller, and in an alloy it also counts how the atoms share the space.", "Our own script averages the atoms' charges, and gives any maximum of the density on a bond between two like atoms of a non-metal or metalloid to those atoms.", "Electrons between the atoms, as in an electride, count as an atom's unless the density has a maximum there.", "The values leave out spin–orbit coupling."], "caution": "The crystal's structure or ground state is in some doubt; see the notes after the results.", "values": {"mean_charges_e": {"Ba": 0.86, "Sn": -2.27, "Ge": -2.35}, "charges_of_unlike_sites_e": {"Ba1": 0.74, "Ba2": 0.99, "Ba3": 0.84, "Ba4": 0.87}, "mean_basin_volumes_Å3": {"Ba": 39.5, "Sn": 63.6, "Ge": 57.8}}, "structure": {"cell": {"a": 22.668, "b": 5.753, "c": 7.992, "beta": 106.1}, "sites": [["Ba", "4i", 0.0897, 0, 0.4334], ["Ba", "4i", 0.1578, 0, 0.9735], ["Ba", "4i", 0.28, 0, 0.6809], ["Ba", "4i", 0.4701, 0, 0.1885], ["Sn", "4i", 0.3204, 0, 0.2787], ["Ge", "2a", 0, 0, 0]], "relaxed_in": "r²SCAN", "starting_structure": "a calculated one from the Alexandria database"}, "ground_state": {"method": "r²SCAN", "program": "our DFT code", "energy_above_hull_meV_per_atom": 66, "magnetic_order": "ferromagnetic", "kind_of_order_is_decided_in_this_method": false}, "notes_on_the_results": {"notes": ["The remaining notes are on the crystal's structure and ground state.", "The magnetic order is undecided, since the lowest states are too close to rank with confidence. DFT often gives a metal weak moments that the real one lacks, so this one's may not be real."]}, "run_times": {"this_property": ["Our DFT code, r²SCAN single point with Bader charges, 2 runs (11 atoms, 240 k-points, spin-polarised): 51 s to 6.2 min each on 16 vCPUs (AMD EPYC)."]}}